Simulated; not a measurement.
{"fragment": "CH3CH2O", "formula": "C2H5O", "covered_by": "PhEt*, 2 in the cell, or 1.3 a nm²", "abbreviations": {"PhEt": "ethylbenzene, C8H10"}, "face": "Ru(0001)", "about": "Part of a network of reactions for the thermal atomic layer deposition of Ru on itself. The slab was cut from the crystal at rev-vdW-DF2's lattice (a = 2.711, c = 4.276 Å), and is 6.4 Å thick, with its lowest 50% of atoms held. In rev-vdW-DF2's tests of this slab with Cl, CO and an adatom, a finer k-mesh than the energies' moved an energy of adsorption by up to 0.01 eV (0.5%), a wider cell (where the site was the same) by 0.01 eV (0.6%), and more held layers by 0.07 eV (3.3%), where the percentages are of those energies' mean size.", "method": "Plane-wave PAW DFT in our DFT code. rev-vdW-DF2 made the structures and vibrations, from starts that learned potentials proposed, and r²SCAN+rVV10, optB88-vdW and RPBE are single points on those structures. optB88-vdW is close kin to rev-vdW-DF2, so their agreement shows little. RPBE has no dispersion, so it binds large fragments too weakly, to the slab and to each other. A star marks what is adsorbed. Energies are electronic, with no zero-point energy unless they say so. PET-MAD ran with D3 dispersion. The slab is Ru100, with its lowest 50 atoms held, in a cell of 1.59 nm² by 25 Å, with a dipole correction. Its k-mesh is 2×2 shifted for structures and 3×3 shifted for energies, which are extrapolated from a Gaussian smearing of 0.2 eV. Each energy had a search for lower electronic states. rev-vdW-DF2's also tested for a magnet, and the other methods have spin only where it found one. In a bond or a structure the slab's atoms are marked (s) and the layer's (l), and z is from the slab's highest atom under the layer alone. Atoms count as bonded within 1.22 times the sum of their covalent radii plus 0.1 Å, and hollows of different stacking aren't told apart. Wavenumbers are with the slab held still, so by the reduced mass the stretch of a bond to one of its atoms is too low, by up to about half where that atom is much the lighter. The layer is held still too, so the stretch of a heavy atom's bond to one of its light atoms can be several times too low. The layer's copies are spectators, and whatever the equation names is added to them. Every structure has that same count, which stay whole on the slab but are arranged anew, and its energy is taken against the layer alone, as its own search arranged it, which needn't be the lowest way. What is added can squeeze the spectators into the rest of a small cell, which can cost more than on a wide face at this coverage. Only a metal atom that is added, bare or in a complex, may bond to spectators, and not if one of its ligands is their like. Any other bond to one counts as another species, and so as another step. Whether such a layer would form, or last at a process's temperature, isn't tested here.", "the_layer_alone_in_rev-vdW-DF2": {"copies_by_their_bonds": {"C to 1 Ru (×5)": 2}}, "known_errors": ["Against 9 binding energies of H, O and small molecules on Ru, Rh and Ir, derived from measurements, the mean absolute error was 0.33 eV (29% of the mean size) in rev-vdW-DF2, 0.49 (43%) in r²SCAN+rVV10, 0.33 (29%) in optB88-vdW and 0.29 (25%) in RPBE. In rev-vdW-DF2, all of them were too strong. RPBE's error is mostly that of NH₃ and two alkanes, which it binds too weakly or not at all. In rev-vdW-DF2, 7 differences between them of over 0.2 eV (0.61 on average) were 25% off, and 100% had the right sign. So rev-vdW-DF2 missed our pass mark (0.2 eV and 25%, with differences under 50% off and 85% right in sign). Trends between faces are barely tested. No measured case had a halogen, a precursor or a large ligand, or was on Mo or a compound.", "That check is of clean faces. Among spectators only two values were checked, water's binding among O on Ru and CO's barrier to burning among O on Rh (with 0.44 of a layer, against the measured 0.5), and the mean absolute error was 0.18 eV (20% of the mean size) in rev-vdW-DF2, 0.33 (37%) in r²SCAN+rVV10, 0.18 (21%) in optB88-vdW and 0.27 (30%) in RPBE. These are too few for a pass.", "A lower arrangement may exist. A fragment that is no step's reactant has seldom had such a start.", "Of 161 random states and tops on covered faces, a search twice as long from another seed found one lower by over 0.1 eV for 29 (18%), by 1.12 eV at most, and only a higher one for 25. It found one for 1 of the 2 that had none.", "In 14 random cases with no spin in the narrower cells, VASP's r²SCAN+rVV10 gave the saddles' heights over their two ends within 0.008 eV of this program's on average (1.0% of their mean size), and 0.04 eV at worst."], "search": "The learned potential PET-MAD relaxed 73 starts, and then 32 changes to the lowest. Some were set aside, as it bonded to a spectator (3 starts); it broke up (1 start); a spectator broke up (1 start). Another learned potential relaxed the lowest again. DFT relaxed 4 of the proposed structures.", "reaction": "2 CH4(g) + H2O(g) → CH3CH2O* + 2.5 H2(g)", "its_energy_eV": {"covered": {"rev-vdW-DF2": 0.88, "r²SCAN+rVV10": 0.94, "optB88-vdW": 0.77, "RPBE": 2.03, "range": "1.26 eV, 109% of their mean size (0.17 eV without RPBE)", "signs": "agree"}, "clean": {"rev-vdW-DF2": 0.7, "r²SCAN+rVV10": 0.72, "optB88-vdW": 0.62, "RPBE": 1.83}}, "rise_from_the_clean_face_eV": {"rev-vdW-DF2": 0.18, "r²SCAN+rVV10": 0.22, "optB88-vdW": 0.15, "RPBE": 0.2, "range": "0.07 eV, 37% of their mean size (0.07 eV without RPBE)", "signs": "agree"}, "in_rev-vdW-DF2": {"bonded": "O to 3 Ru", "bonded_on_the_clean_face": "O to 3 Ru", "bonds_to_the_slab_Å": {"O8–Ru(s)": [2.16, 2.17, 2.18]}, "own_bonds_Å": {"C1–H2": 1.1, "C1–H3": 1.1, "C1–H4": 1.1, "C1–C5": 1.51, "C5–H6": 1.1, "C5–H7": 1.1, "C5–O8": 1.44}, "bader_charge_e": -0.51, "bader_charges_e": {"C1": 0.02, "H2": -0.0, "H3": 0.01, "H4": 0.01, "C5": 0.49, "H6": 0.0, "H7": 0.01, "O8": -1.04}, "work_function_eV": {"the_layer_alone": 3.92, "with_it": 3.68}, "wavenumbers_cm-1": "54 73 95 188 222 287 314 483 787 865 1004 1070 1120 1244 1321 1350 1419 1429 1446 2905 2927 2944 2999 3003", "to_the_nearest_spectators_Å": ["H3–H(l) 2.58", "H6–H(l) 2.99"], "structure_Å": "C1 0.00 0.00 3.43; H2 0.02 -0.02 4.53; H3 -0.02 -1.03 3.05; H4 -0.92 0.50 3.10; C5 1.22 0.73 2.89; H6 1.25 1.77 3.25; H7 2.15 0.23 3.19; O8 1.20 0.77 1.46; Ru(s) 1.19 -0.77 -0.06; Ru(s) -0.17 1.56 -0.04; Ru(s) 2.54 1.56 -0.04; H(l) 0.28 -3.55 2.55; H(l) 1.18 4.63 2.35"}, "notes": ["Some of the clean face's values are from a cell of another width."], "run_times": ["a search for a fragment's layers with the learned potential PET-MAD (208 atoms): 3,954 s on 16 vCPUs (AMD EPYC).", "anneals by molecular dynamics, and relaxations with a learned potential, and not DFT (136 atoms): 114 s on one shared H100.", "relaxations with a learned potential, and not DFT, 2 runs (136 to 144 atoms): 2 s each on one shared H100.", "rev-vdW-DF2 relaxation of a slab in our DFT code, 8 runs (136 to 144 atoms): 252 to 2,388 s each on 16 vCPUs (AMD EPYC, Intel Xeon).", "rev-vdW-DF2 single point on a slab in our DFT code, with a search for lower electronic states, 3 runs (136 to 144 atoms): 80 to 1,729 s each on 16 vCPUs (AMD EPYC, Intel Xeon).", "a search for a fragment's poses with the learned potential PET-MAD (108 atoms): 538 s on 16 vCPUs (AMD EPYC).", "a search for a fragment's poses among spectators with the learned potential PET-MAD (144 atoms): 569 s on 16 vCPUs (Intel Xeon).", "r²SCAN+rVV10 single point on a slab in our DFT code, with a search for lower electronic states, 2 runs (136 to 144 atoms): 437 to 441 s each on 16 vCPUs (AMD EPYC).", "optB88-vdW single point on a slab in our DFT code, with a search for lower electronic states, 2 runs (136 to 144 atoms): 120 to 340 s each on 16 vCPUs (AMD EPYC, Intel Xeon).", "RPBE single point on a slab in our DFT code, with a search for lower electronic states, 2 runs (136 to 144 atoms): 109 to 110 s each on 16 vCPUs (AMD EPYC).", "rev-vdW-DF2 force constants of an adsorbate by finite differences in our DFT code, 2 runs (144 atoms): 1,823 to 1,941 s each on 16 vCPUs (Intel Xeon)."]}